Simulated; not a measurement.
{"formula": "Ba2NiWO6", "space_group": "Fm-3m", "property": "sound speeds, the Debye temperature, and rough estimates of the thermal conductivity", "method": {"name": "Christoffel's equation for sound, starting from the crystal as relaxed in r²SCAN", "program": "dft", "run_in": "r²SCAN", "by_quantity": ["Debye temperature, longitudinal speed of sound, transverse speed of sound: r²SCAN, from the elastic constants"], "in_general": "The elastic constants, from strained cells in the ground state's own method, give the speeds and the Debye temperature. Cahill's model gives the conductivity of a glass, and Slack's formula a rough one for the crystal, with no scattering calculated and the anharmonicity guessed from Poisson's ratio. In our test on 51 measured crystals, with r²SCAN's elastic constants, Slack's was typically off by a factor of 2.6, either way. The ground state's own program gives the stresses. Our own scripts fit the elastic constants to them, and apply the published formulas."}, "values": {"longitudinal_sound_speed_of_a_polycrystal_in_km/s": 5.64, "shear_sound_speed_of_a_polycrystal_in_km/s": 3.14, "Debye_mean_of_the_sound_speeds_in_km/s": 3.48, "highest_sound_speed_in_any_direction_in_km/s": 5.89, "lowest_sound_speed_in_any_direction_in_km/s": 2.7, "acoustic_impedance_of_a_polycrystal_in_MRayl": 43.7, "Debye_temperature_from_the_elastic_constants_in_K": 439, "least_lattice_thermal_conductivity_at_300_K_by_Cahill's_model_in_W/(m_K)": 1.04, "lattice_thermal_conductivity_at_300_K_by_Slack's_formula_in_W/(m_K)": 10.3}, "structure": {"cell": {"a": 8.07}, "sites": [["Ba", "8c", 0.25, 0.25, 0.25], ["Ni", "4a", 0, 0, 0], ["W", "4b", 0.5, 0.5, 0.5], ["O", "24e", 0.2609, 0, 0]], "relaxed_in": "r²SCAN", "starting_structure": "a measured one from the Crystallography Open Database"}, "notes_on_the_results": {"notes": ["Sound, from the elastic constants by the DFT code's r²SCAN: in a polycrystal 5.64 km/s lengthwise and 3.14 in shear, from a bulk modulus of 145 GPa, a shear modulus of 76.2 GPa and a density of 7.75 g/cm³. Its acoustic impedance is 43.7 MRayl.", "The three waves' speeds in km/s are 5.34, 3.46 and 3.46 along a. Over all directions they range from 2.70 to 5.89.", "Debye temperature: 439 K, from a mean speed of 3.48 km/s, which is over the single crystal's directions and weights the slowest waves most.", "Cahill's model gives 1.04 W/(m K) at 300 K for the conductivity that its lattice would have as a glass, which is roughly the least that it could have.", "Slack's formula gives 10 W/(m K) at 300 K, for 10 atoms in the primitive cell and a Grüneisen parameter of 1.64, which is only guessed from Poisson's ratio, 0.28. No scattering of phonons was calculated."]}, "run_times": {"this_calculation": ["r²SCAN relaxation in a fixed cell for the elastic constants, 5 runs (20 atoms, 108 k-points, spin-polarised): from 10 s (3 steps) to 34 s (4 steps) on 16 vCPUs (AMD EPYC), summing to 2.0 min."]}}